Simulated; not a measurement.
{"formula": "MnSc2Se4", "space_group": "C2/m", "property": "Bader charges", "method": {"name": "r²SCAN, with Bader's analysis of the density", "program": "our DFT code", "known_error": "In our tests on over 100 crystals, our DFT code's and VASP's mean charges of an element differed by 0.01 e in the median, and by about 0.3 e at most, in perchlorates, where our DFT code's match a calculation with all the electrons."}, "notes": ["Sites are numbered by element in the order of the structure's list, and are given only where an element's atoms differ by 0.05 e or more.", "A Bader charge is not an oxidation state: in a salt it's usually smaller, and in an alloy it also counts how the atoms share the space.", "Our own script averages the atoms' charges, and gives any maximum of the density on a bond between two like atoms of a non-metal or metalloid to those atoms.", "The remaining notes are on the crystal's structure and ground state.", "r²SCAN can choose the wrong magnetic order, or give one to a crystal that really has none."], "caution": "The crystal's structure or ground state is in some doubt; see the notes after the results.", "structure": {"cell": {"a": 14.194, "b": 3.839, "c": 6.692, "beta": 117.64}, "sites": [["Mn", "2a", 0, 0, 0], ["Sc", "4i", 0.2634, 0, 0.2758], ["Se", "4i", 0.1221, 0, 0.4443], ["Se", "4i", 0.3684, 0, 0.0244]], "relaxed_in": "r²SCAN", "starting_structure": "a calculated one from the Alexandria database"}, "values": {"mean_charges_e": {"Mn": 1.2, "Sc": 1.79, "Se": -1.2}, "charges_of_unlike_sites_e": {"Se1": -1.17, "Se2": -1.22}, "mean_basin_volumes_Å3": {"Mn": 12.5, "Sc": 10.7, "Se": 31.9}}, "ground_state": {"method": "r²SCAN", "program": "our DFT code", "energy_above_hull_meV_per_atom": 15, "magnetic_order": "antiferromagnetic"}, "notes_on_the_results": {"notes": ["The remaining notes are on the crystal's structure and ground state.", "The crystal lies 15 meV per atom above another structure of this formula, one from the Materials Project in space group Fd-3m.", "Without a U, the gap in r²SCAN of a compound with moments on an open d shell can be several times too narrow."]}, "run_times": {"this_property": ["Our DFT code, r²SCAN single point with Bader charges (14 atoms, 120 k-points, spin-polarised): 23 s on 16 vCPUs (AMD EPYC)."]}}